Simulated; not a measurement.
{"formula": "ScZrFeNi", "space_group": "P4mm", "property": "magnetic ground state among collinear orders", "method": {"name": "r²SCAN", "program": "dft", "known_error": "On metals of V to Ni other than oxides and halides in our tests, it told rightly whether a magnet has a net moment or is an antiferromagnet in 82 of 96, made strong magnets' net moments 14% too large on average, and gave moments to 13 of 22 that have no magnetic order. Its competing phases and elements may have used any of our builds. Put on one zero, their energies agreed within 0.13 meV per atom in nine of ten, but about one magnetic run in fifty ended in another state."}, "notes": ["The moments are spins alone, and a site's is that within a sphere whose radius is about 0.4 of its atom's shortest bond.", "The polarisation is averaged over about 0.1 eV.", "Moments that are too large can reverse the polarisation's sign, as they do in iron.", "r²SCAN puts the magnetic metals Cr, Fe and Co too low in energy beside many of their compounds, so one that has been made can seem unstable, most of all where that element is among its competing phases.", "In our tests r²SCAN made most magnetic metals' net moments too large, a few by over half. A weak moment can be several times too large, and even a large one may not be real."], "caution": "Some of these results are doubtful; see the notes after them.", "structure": {"cell": {"a": 3.186, "c": 6.314}, "sites": [["Sc", "1a", 0, 0, 0], ["Zr", "1a", 0, 0, 0.4904], ["Fe", "1b", 0.5, 0.5, 0.2576], ["Ni", "1b", 0.5, 0.5, 0.7421]], "relaxed_in": "r²SCAN", "starting_structure": "a calculated one from the Alexandria database"}, "values": {"magnetic_order": "ferromagnetic", "kind_of_order_is_decided_in_this_method": true, "net_moment_μB_per_formula_unit": 0.76, "magnetisation_T": 0.14, "site_moments_μB": {"Sc": -0.22, "Zr": -0.25, "Fe": 1.53, "Ni": 0.14}, "spin_polarisation_at_fermi_level_percent": 6, "list_of_orders": [{"order": "parallel spins", "energy_meV_per_magnetic_atom": 0}, {"order": "spins opposed in 1/4 of the Fe–Fe pairs at 3.19 Å and none at 6.31 Å", "energy_meV_per_magnetic_atom": 19.1}, {"order": "spins opposed in half of the Fe–Fe pairs at 3.19 Å and none at 6.31 Å", "energy_meV_per_magnetic_atom": 27}, {"order": "spins opposed in none of the Fe–Fe pairs at 3.19 Å and all at 6.31 Å", "energy_meV_per_magnetic_atom": 58}, {"order": "spins opposed in all of the Fe–Fe pairs at 3.19 Å and none at 6.31 Å (1.0 μB on Fe)", "energy_meV_per_magnetic_atom": 86}]}, "ground_state": {"method": "r²SCAN", "program": "dft", "energy_above_hull_meV_per_atom": 117}, "notes_on_the_results": {"notes": ["By their coarse meshes of k-points, the list's energies can be several meV off.", "The opposed moments on Zr are too small to count in the order's name, and over 0.5 μB they would make it ferrimagnetic.", "This is the lowest state found from 12 collinear starts. The list's distances and energies, per Fe, are from rougher runs with fewer k-points, on the structure relaxed from parallel spins. With the two compared states relaxed and with the full k-points, the best other state of short period (spins opposed in half of the pairs at 3.19 Å and none at 6.31 Å) lies 23 meV per Fe higher. An order that turns over less often, as with two layers up and two down, or unevenly, as with one spin in four, lies closer to parallel spins, at +12.7 meV per Fe with the full k-points, but isn't counted as the best other state. The list leaves out further states, from +93 up."]}}